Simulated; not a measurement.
{"formula": "CeTe3", "space_group": "Cmcm", "property": "sound speeds, the Debye temperature, and rough estimates of the thermal conductivity", "method": {"name": "Christoffel's equation for sound, starting from the crystal as relaxed in revPBE+D3", "program": "dft", "run_in": "revPBE+D3", "by_quantity": ["Debye temperature, longitudinal speed of sound, transverse speed of sound: revPBE+D3, from the elastic constants"], "in_general": "The elastic constants, from strained cells in the ground state's own method, give the speeds and the Debye temperature. Cahill's model gives the conductivity of a glass, and Slack's formula a rough one for the crystal, with no scattering calculated and the anharmonicity guessed from Poisson's ratio. In our test on 51 measured crystals, with r²SCAN's elastic constants, Slack's was typically off by a factor of 2.6, either way. The ground state's own program gives the stresses. Our own scripts fit the elastic constants to them, and apply the published formulas.", "caveats": ["The ground state's runs didn't search the filling of the open d or f shell, so a state of lower energy, perhaps with a gap, may have been missed."]}, "caution": "Some of these results are doubtful; see the notes after them.", "values": {"longitudinal_sound_speed_of_a_polycrystal_in_km/s": 3.48, "shear_sound_speed_of_a_polycrystal_in_km/s": 1.97, "Debye_mean_of_the_sound_speeds_in_km/s": 2.16, "highest_sound_speed_in_any_direction_in_km/s": 4.22, "lowest_sound_speed_in_any_direction_in_km/s": 1.6, "acoustic_impedance_of_a_polycrystal_in_MRayl": 26.0, "Debye_temperature_from_the_elastic_constants_in_K": 209, "least_lattice_thermal_conductivity_at_300_K_by_Cahill's_model_in_W/(m_K)": 0.42, "lattice_thermal_conductivity_at_300_K_by_Slack's_formula_in_W/(m_K)": null}, "structure": {"cell": {"a": 4.342, "b": 24.597, "c": 4.35}, "sites": [["Ce", "4c", 0, 0.1659, 0.25], ["Te", "4c", 0, 0.2973, 0.25], ["Te", "4c", 0, 0.568, 0.25], ["Te", "4c", 0, 0.9323, 0.25]], "relaxed_in": "revPBE+D3", "starting_structure": "a calculated one from the Materials Project"}, "notes_on_the_results": {"notes": ["Sound, from the elastic constants by the DFT code's revPBE+D3: in a polycrystal 3.48 km/s lengthwise and 1.97 in shear, from a bulk modulus of 51.8 GPa, a shear modulus of 29.1 GPa and a density of 7.48 g/cm³. Its acoustic impedance is 26.0 MRayl.", "The three waves' speeds in km/s are 3.75, 2.52 and 1.80 along a; 3.12, 1.80 and 1.79 along b; 3.75, 2.52 and 1.79 along c. Over all directions they range from 1.60 to 4.22.", "Debye temperature: 209 K, from a mean speed of 2.16 km/s, which is over the single crystal's directions and weights the slowest waves most.", "Cahill's model gives 0.42 W/(m K) at 300 K for the conductivity that its lattice would have as a glass, which is roughly the least that it could have.", "In revPBE+D3 it is a metal, whose electrons carry and scatter heat, so Slack's estimate is left out.", "The constants are rough, as the moments change abruptly under strain."], "on_the_method": {"caveats": ["The constants are rough, as the moments change abruptly under strain."]}}, "run_times": {"this_calculation": ["revPBE+D3 relaxation in a fixed cell for the elastic constants, 13 runs (16 atoms, 256 k-points, spin-polarised): from 4.5 min (4 steps) to 60 min (5 steps) on 16 vCPUs, summing to 3.7 h.", "revPBE+D3 relaxation in a fixed cell for the elastic constants, with its SCF unconverged, 2 runs (16 atoms, 256 k-points, spin-polarised): 15 to 20 min each on 16 vCPUs.", "Together these used 69 vCPU-hours."]}}